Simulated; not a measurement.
{"material": "amorphous Ti₀.₈Mg₀.₂O₁.₈ on 4H-SiC", "family": "amorphous insulators on GaN and silicon carbide", "design": {"channel": "4H-SiC", "host": "Ti", "guest": "Mg", "share": 0.2, "nitrogen": 0}, "what": "one periodic stack of amorphous Ti₀.₈Mg₀.₂O₁.₈ and 4H-SiC(0001), with two interfaces", "formula": "Mg7Ti28C120H24O75Si120", "method": "Quenched from the melt with the learned potential PET-MAD, and partly relaxed in r²SCAN with the channel's inner planes held. The barriers use this stack's line-up, HSE06 edges for the channel, and dielectric-dependent PBE0 edges for the vibrating glass. The channel is two mirrored halves, whose backs are capped with hydrogen and face each other across a gap.", "check_against_measurements": {"summary": "Barriers for holes were compared with 18 photoemission values from three groups, mostly of simple oxides on GaN. A change of insulator within one group's values was 0.63 eV off, against 1.03 eV for predicting no change, but among the metal oxides alone it was hardly better than predicting no change. Barriers for electrons failed the same check (1.6 eV off, no better than no change), and oxynitrides, the interface's own dipole and the other properties are unchecked.", "properties": {"barrier for holes": {"bar": "missed, with an error in a change of 0.63 eV, where 0.5 was allowed and predicting no change gives 1.03", "least_change_taken_as_resolved": "0.65 eV"}}, "failed": {"barrier for electrons": "an error in a change of 1.63 eV, against a bar of 0.50 and 1.60 for predicting no change"}}, "known_limit": "Against 12 measured cases on GaN and SiC, ten of this method's conduction edges were within about 0.8 eV, as often high as low. MgO's was about 3 eV too low, and that of an oxide of Al and Ti 1.5 eV too high. So a change in the barrier for electrons between insulators was no better than predicting none.", "caveats": ["By our own rule, a cell is partly crystallised if its cations' strongest Bragg peak is over half a perfect crystal's. Glassy ones have 0.15 to 0.4 of it, and some lie between.", "The hybrid's gaps of these glasses can miss those of real films by about 2 eV either way. Silica's is 9.9 eV against a measured 8.9 (Afanas'ev and Stesmans, 2000), and MgO's barriers on GaN are 2.3 eV for holes and 0.1 for electrons, against a measured 1.2 and 2.8 (Supardan and colleagues, 2019)."], "quench_ps": 13.8, "partly_crystallised": false, "strongest_bragg_peak_of_the_cations": 0.308, "barriers_ev": {"electrons": -0.231, "holes": 2.041}, "r2scan_gap_at_one_k_point_ev": 1.557, "largest_force_left_ev_angstrom": 0.484, "structure_from_learned_potential": {"lattice_angstrom": [[9.228, 5.328, 0.0], [-9.228, 5.328, 0.0], [0.0, 0.0, 44.812]], "sites_fractional": [["Si", 1.0, 0.5047, 0.6111], ["Si", 0.1661, 0.8372, 0.6124], ["Si", 0.0, 0.0042, 0.6106], ["Si", 0.163, 0.3365, 0.6121], ["Si", 0.3338, 0.6726, 0.6115], ["Si", 0.3329, 0.1715, 0.6112], ["Si", 0.4989, 0.5052, 0.6093], ["Si", 0.6634, 0.8361, 0.6125], ["Si", 0.4993, 0.9994, 0.6135], ["Si", 0.6655, 0.3392, 0.6119], ["Si", 0.836, 0.673, 0.6111], ["Si", 0.8355, 0.1738, 0.6137], ["C", 0.1663, 0.6711, 0.5978], ["C", 0.3341, 0.0035, 0.5988], ["C", 0.1666, 0.1712, 0.5973], ["C", 0.3305, 0.5032, 0.5976], ["C", 0.5001, 0.8366, 0.5969], ["C", 0.4993, 0.3366, 0.5967], ["C", 0.668, 0.672, 0.5977], ["C", 0.8315, 0.004, 0.5989], ["C", 0.666, 0.1699, 0.5996], ["C", 0.8329, 0.5039, 0.5976], ["C", 0.0013, 0.8379, 0.5968], ["C", 0.9988, 0.3374, 0.5972], ["Si", 0.1666, 0.6676, 0.5556], ["Si", 0.3335, 0.0003, 0.556], ["Si", 0.1667, 0.1675, 0.5554], ["Si", 0.3324, 0.5004, 0.5554], ["Si", 0.5002, 0.8341, 0.5554], ["Si", 0.4999, 0.3335, 0.555], ["Si", 0.6671, 0.6681, 0.5554], ["Si", 0.8325, 0.0008, 0.556], ["Si", 0.6665, 0.1669, 0.5564], ["Si", 0.8332, 0.5004, 0.5554], ["Si", 0.0005, 0.834, 0.5552], ["Si", 0.9996, 0.3337, 0.5555], ["C", 0.1667, 0.5, 0.5414], ["C", 0.3333, 0.8333, 0.5414], ["C", 0.1667, 1.0, 0.5414], ["C", 0.3333, 0.3333, 0.5414], ["C", 0.5, 0.6667, 0.5414], ["C", 0.5, 0.1667, 0.5414], ["C", 0.6667, 0.5, 0.5414], ["C", 0.8333, 0.8333, 0.5414], ["C", 0.6667, 1.0, 0.5414], ["C", 0.8333, 0.3333, 0.5414], ["C", 0.0, 0.6667, 0.5414], ["C", 0.0, 0.1667, 0.5414], ["Si", 0.1667, 0.5, 0.4992], ["Si", 0.3333, 0.8333, 0.4992], ["Si", 0.1667, 1.0, 0.4992], ["Si", 0.3333, 0.3333, 0.4992], ["Si", 0.5, 0.6667, 0.4992], ["Si", 0.5, 0.1667, 0.4992], ["Si", 0.6667, 0.5, 0.4992], ["Si", 0.8333, 0.8333, 0.4992], ["Si", 0.6667, 1.0, 0.4992], ["Si", 0.8333, 0.3333, 0.4992], ["Si", 0.0, 0.6667, 0.4992], ["Si", 0.0, 0.1667, 0.4992], ["C", 0.1667, 0.6667, 0.4851], ["C", 0.3333, 0.0, 0.4851], ["C", 0.1667, 0.1667, 0.4851], ["C", 0.3333, 0.5, 0.4851], ["C", 0.5, 0.8333, 0.4851], ["C", 0.5, 0.3333, 0.4851], ["C", 0.6667, 0.6667, 0.4851], ["C", 0.8333, 0.0, 0.4851], ["C", 0.6667, 0.1667, 0.4851], ["C", 0.8333, 0.5, 0.4851], ["C", 0.0, 0.8333, 0.4851], ["C", 0.0, 0.3333, 0.4851], ["Si", 0.1667, 0.6667, 0.443], ["Si", 0.3333, 0.0, 0.443], ["Si", 0.1667, 0.1667, 0.443], ["Si", 0.3333, 0.5, 0.443], ["Si", 0.5, 0.8333, 0.443], ["Si", 0.5, 0.3333, 0.443], ["Si", 0.6667, 0.6667, 0.443], ["Si", 0.8333, 0.0, 0.443], ["Si", 0.6667, 0.1667, 0.443], ["Si", 0.8333, 0.5, 0.443], ["Si", 0.0, 0.8333, 0.443], ["Si", 0.0, 0.3333, 0.443], ["C", 1.0, 0.5, 0.429], ["C", 0.1667, 0.8333, 0.429], ["C", 0.0, 0.0, 0.429], ["C", 0.1667, 0.3333, 0.429], ["C", 0.3333, 0.6667, 0.429], ["C", 0.3333, 0.1667, 0.429], ["C", 0.5, 0.5, 0.429], ["C", 0.6667, 0.8333, 0.429], ["C", 0.5, 1.0, 0.429], ["C", 0.6667, 0.3333, 0.429], ["C", 0.8333, 0.6667, 0.429], ["C", 0.8333, 0.1667, 0.429], ["Si", 1.0, 0.5, 0.3868], ["Si", 0.1667, 0.8333, 0.3868], ["Si", 0.0, 0.0, 0.3868], ["Si", 0.1667, 0.3333, 0.3868], ["Si", 0.3333, 0.6667, 0.3868], ["Si", 0.3333, 0.1667, 0.3868], ["Si", 0.5, 0.5, 0.3868], ["Si", 0.6667, 0.8333, 0.3868], ["Si", 0.5, 1.0, 0.3868], ["Si", 0.6667, 0.3333, 0.3868], ["Si", 0.8333, 0.6667, 0.3868], ["Si", 0.8333, 0.1667, 0.3868], ["C", 0.1667, 0.6667, 0.3727], ["C", 0.3333, 0.0, 0.3727], ["C", 0.1667, 0.1667, 0.3727], ["C", 0.3333, 0.5, 0.3727], ["C", 0.5, 0.8333, 0.3727], ["C", 0.5, 0.3333, 0.3727], ["C", 0.6667, 0.6667, 0.3727], ["C", 0.8333, 0.0, 0.3727], ["C", 0.6667, 0.1667, 0.3727], ["C", 0.8333, 0.5, 0.3727], ["C", 0.0, 0.8333, 0.3727], ["C", 0.0, 0.3333, 0.3727], ["H", 0.1667, 0.6667, 0.3488], ["H", 0.3333, 0.0, 0.3488], ["H", 0.1667, 0.1667, 0.3488], ["H", 0.3333, 0.5, 0.3488], ["H", 0.5, 0.8333, 0.3488], ["H", 0.5, 0.3333, 0.3488], ["H", 0.6667, 0.6667, 0.3488], ["H", 0.8333, 0.0, 0.3488], ["H", 0.6667, 0.1667, 0.3488], ["H", 0.8333, 0.5, 0.3488], ["H", 0.0, 0.8333, 0.3488], ["H", 0.0, 0.3333, 0.3488], ["Si", 0.002, 0.5012, 0.0002], ["Si", 0.1677, 0.8352, 0.9995], ["Si", 0.9987, 0.002, 0.9995], ["Si", 0.1641, 0.3333, 0.9997], ["Si", 0.3326, 0.6633, 0.9988], ["Si", 0.3342, 0.1669, 0.0019], ["Si", 0.4957, 0.4956, 0.9992], ["Si", 0.6649, 0.8324, 0.0013], ["Si", 0.5033, 0.0009, 0.0004], ["Si", 0.6647, 0.3322, 0.0015], ["Si", 0.8336, 0.6701, 0.001], ["Si", 0.8324, 0.1673, 0.0003], ["C", 0.1673, 0.6677, 0.0133], ["C", 0.3348, 0.9992, 0.014], ["C", 0.1654, 0.167, 0.0139], ["C", 0.3307, 0.4976, 0.0142], ["C", 0.4981, 0.8315, 0.0141], ["C", 0.5002, 0.3334, 0.015], ["C", 0.6649, 0.6656, 0.0138], ["C", 0.8317, 0.0, 0.0144], ["C", 0.6675, 0.1677, 0.0147], ["C", 0.8344, 0.5019, 0.0138], ["C", 0.001, 0.836, 0.0137], ["C", 0.9983, 0.3338, 0.0141], ["Si", 0.1669, 0.6668, 0.0558], ["Si", 0.3336, 0.9995, 0.0562], ["Si", 0.1663, 0.167, 0.0561], ["Si", 0.3327, 0.4994, 0.0559], ["Si", 0.4994, 0.8327, 0.0561], ["Si", 0.5, 0.3336, 0.0566], ["Si", 0.6661, 0.6664, 0.0561], ["Si", 0.8331, 0.0, 0.0563], ["Si", 0.6668, 0.1667, 0.0565], ["Si", 0.8338, 0.5004, 0.0562], ["Si", 0.0003, 0.8341, 0.056], ["Si", 0.9998, 0.3336, 0.0562], ["C", 0.1667, 0.5, 0.0701], ["C", 0.3333, 0.8333, 0.0701], ["C", 0.1667, 1.0, 0.0701], ["C", 0.3333, 0.3333, 0.0701], ["C", 0.5, 0.6667, 0.0701], ["C", 0.5, 0.1667, 0.0701], ["C", 0.6667, 0.5, 0.0701], ["C", 0.8333, 0.8333, 0.0701], ["C", 0.6667, 1.0, 0.0701], ["C", 0.8333, 0.3333, 0.0701], ["C", 0.0, 0.6667, 0.0701], ["C", 0.0, 0.1667, 0.0701], ["Si", 0.1667, 0.5, 0.1124], ["Si", 0.3333, 0.8333, 0.1124], ["Si", 0.1667, 1.0, 0.1124], ["Si", 0.3333, 0.3333, 0.1124], ["Si", 0.5, 0.6667, 0.1124], ["Si", 0.5, 0.1667, 0.1124], ["Si", 0.6667, 0.5, 0.1124], ["Si", 0.8333, 0.8333, 0.1124], ["Si", 0.6667, 1.0, 0.1124], ["Si", 0.8333, 0.3333, 0.1124], ["Si", 0.0, 0.6667, 0.1124], ["Si", 0.0, 0.1667, 0.1124], ["C", 0.1667, 0.6667, 0.1264], ["C", 0.3333, 0.0, 0.1264], ["C", 0.1667, 0.1667, 0.1264], ["C", 0.3333, 0.5, 0.1264], ["C", 0.5, 0.8333, 0.1264], ["C", 0.5, 0.3333, 0.1264], ["C", 0.6667, 0.6667, 0.1264], ["C", 0.8333, 0.0, 0.1264], ["C", 0.6667, 0.1667, 0.1264], ["C", 0.8333, 0.5, 0.1264], ["C", 0.0, 0.8333, 0.1264], ["C", 0.0, 0.3333, 0.1264], ["Si", 0.1667, 0.6667, 0.1686], ["Si", 0.3333, 0.0, 0.1686], ["Si", 0.1667, 0.1667, 0.1686], ["Si", 0.3333, 0.5, 0.1686], ["Si", 0.5, 0.8333, 0.1686], ["Si", 0.5, 0.3333, 0.1686], ["Si", 0.6667, 0.6667, 0.1686], ["Si", 0.8333, 0.0, 0.1686], ["Si", 0.6667, 0.1667, 0.1686], ["Si", 0.8333, 0.5, 0.1686], ["Si", 0.0, 0.8333, 0.1686], ["Si", 0.0, 0.3333, 0.1686], ["C", 1.0, 0.5, 0.1825], ["C", 0.1667, 0.8333, 0.1825], ["C", 0.0, 0.0, 0.1825], ["C", 0.1667, 0.3333, 0.1825], ["C", 0.3333, 0.6667, 0.1825], ["C", 0.3333, 0.1667, 0.1825], ["C", 0.5, 0.5, 0.1825], ["C", 0.6667, 0.8333, 0.1825], ["C", 0.5, 1.0, 0.1825], ["C", 0.6667, 0.3333, 0.1825], ["C", 0.8333, 0.6667, 0.1825], ["C", 0.8333, 0.1667, 0.1825], ["Si", 1.0, 0.5, 0.2247], ["Si", 0.1667, 0.8333, 0.2247], ["Si", 0.0, 0.0, 0.2247], ["Si", 0.1667, 0.3333, 0.2247], ["Si", 0.3333, 0.6667, 0.2247], ["Si", 0.3333, 0.1667, 0.2247], ["Si", 0.5, 0.5, 0.2247], ["Si", 0.6667, 0.8333, 0.2247], ["Si", 0.5, 1.0, 0.2247], ["Si", 0.6667, 0.3333, 0.2247], ["Si", 0.8333, 0.6667, 0.2247], ["Si", 0.8333, 0.1667, 0.2247], ["C", 0.1667, 0.6667, 0.2388], ["C", 0.3333, 0.0, 0.2388], ["C", 0.1667, 0.1667, 0.2388], ["C", 0.3333, 0.5, 0.2388], ["C", 0.5, 0.8333, 0.2388], ["C", 0.5, 0.3333, 0.2388], ["C", 0.6667, 0.6667, 0.2388], ["C", 0.8333, 0.0, 0.2388], ["C", 0.6667, 0.1667, 0.2388], ["C", 0.8333, 0.5, 0.2388], ["C", 0.0, 0.8333, 0.2388], ["C", 0.0, 0.3333, 0.2388], ["H", 0.1667, 0.6667, 0.2627], ["H", 0.3333, 0.0, 0.2627], ["H", 0.1667, 0.1667, 0.2627], ["H", 0.3333, 0.5, 0.2627], ["H", 0.5, 0.8333, 0.2627], ["H", 0.5, 0.3333, 0.2627], ["H", 0.6667, 0.6667, 0.2627], ["H", 0.8333, 0.0, 0.2627], ["H", 0.6667, 0.1667, 0.2627], ["H", 0.8333, 0.5, 0.2627], ["H", 0.0, 0.8333, 0.2627], ["H", 0.0, 0.3333, 0.2627], ["O", 0.4179, 0.6062, 0.8122], ["O", 0.9264, 0.1847, 0.8216], ["Ti", 0.3703, 0.7371, 0.8908], ["Ti", 0.3918, 0.0262, 0.7395], ["O", 0.2658, 0.3027, 0.8031], ["Ti", 0.0973, 0.8055, 0.8246], ["O", 0.331, 0.6496, 0.963], ["Ti", 0.5325, 0.3708, 0.7291], ["O", 0.7957, 0.1719, 0.76], ["O", 0.4197, 0.6503, 0.6987], ["O", 0.0, 0.0856, 0.8674], ["Ti", 0.4949, 0.8224, 0.671], ["O", 0.8785, 0.3434, 0.8629], ["O", 0.853, 0.1959, 0.6501], ["O", 0.6951, 0.4197, 0.7516], ["O", 0.9977, 0.5028, 0.9625], ["O", 0.0077, 0.0055, 0.647], ["O", 0.3377, 0.1906, 0.648], ["O", 0.532, 0.0082, 0.9644], ["Ti", 0.6476, 0.9688, 0.7427], ["O", 0.7893, 0.9358, 0.726], ["O", 0.7598, 0.5455, 0.8572], ["O", 0.4979, 0.368, 0.9088], ["O", 0.9965, 0.5042, 0.6479], ["O", 0.3152, 0.0543, 0.9091], ["Mg", 0.8243, 0.5308, 0.6774], ["O", 0.2931, 0.2311, 0.8599], ["Ti", 0.5489, 0.8314, 0.8204], ["Ti", 0.0028, 0.2743, 0.8667], ["Ti", 0.3487, 0.2231, 0.9281], ["O", 0.6355, 0.0247, 0.817], ["O", 0.1765, 0.4099, 0.854], ["O", 0.8528, 0.686, 0.6474], ["Mg", 0.1696, 0.1862, 0.6731], ["O", 0.1177, 0.3823, 0.7037], ["O", 0.8875, 0.6703, 0.8129], ["O", 0.7965, 0.5028, 0.911], ["Ti", 0.9834, 0.3574, 0.6726], ["Ti", 0.1775, 0.1198, 0.784], ["O", 0.9884, 0.0061, 0.9633], ["O", 0.3521, 0.3421, 0.6963], ["O", 0.1697, 0.8425, 0.9631], ["Ti", 0.3262, 0.3927, 0.8386], ["O", 0.3461, 0.5748, 0.9061], ["Ti", 0.494, 0.3616, 0.6669], ["Mg", 0.9107, 0.9947, 0.8288], ["O", 0.0469, 0.0709, 0.7553], ["O", 0.4977, 0.5035, 0.6459], ["Ti", 0.6602, 0.98, 0.9406], ["O", 0.022, 0.3146, 0.9091], ["Ti", 0.8238, 0.5957, 0.7729], ["Ti", 0.4552, 0.6081, 0.7736], ["Ti", 0.6828, 0.6263, 0.8282], ["O", 0.2848, 0.5907, 0.7549], ["Ti", 0.7861, 0.1932, 0.8007], ["Ti", 0.9446, 0.9145, 0.7287], ["Ti", 0.8863, 0.4906, 0.8409], ["O", 0.8312, 0.1581, 0.9635], ["Ti", 0.3091, 0.482, 0.7143], ["O", 0.571, 0.8071, 0.773], ["Mg", 0.4964, 0.6403, 0.9389], ["O", 0.8767, 0.7618, 0.7577], ["O", 0.4965, 0.9771, 0.6497], ["O", 0.9244, 0.7444, 0.7016], ["O", 0.1557, 0.8382, 0.6491], ["O", 0.9825, 0.564, 0.7592], ["O", 0.837, 0.6694, 0.9638], ["O", 0.6614, 0.8311, 0.9636], ["O", 0.0664, 0.9705, 0.8105], ["O", 0.3405, 0.1688, 0.9659], ["O", 0.0267, 0.8744, 0.9098], ["Mg", 0.1693, 0.5074, 0.9352], ["O", 0.8707, 0.3894, 0.6982], ["O", 0.6579, 0.3577, 0.6483], ["O", 0.7148, 0.8162, 0.8313], ["O", 0.8118, 0.3766, 0.8062], ["O", 0.6444, 0.8303, 0.6493], ["O", 0.6321, 0.4722, 0.6971], ["O", 0.4355, 0.7966, 0.8521], ["O", 0.5422, 0.9364, 0.71], ["O", 0.524, 0.5189, 0.8542], ["O", 0.674, 0.34, 0.9648], ["O", 0.6316, 0.5692, 0.7908], ["O", 0.2377, 0.8346, 0.7338], ["Ti", 0.8262, 0.4988, 0.9483], ["Ti", 0.9983, 0.1717, 0.9361], ["O", 0.2086, 0.7909, 0.7952], ["O", 0.671, 0.6789, 0.912], ["O", 0.8306, 0.017, 0.9197], ["O", 0.3206, 0.1057, 0.7666], ["O", 0.2043, 0.7218, 0.9077], ["Ti", 0.1794, 0.8681, 0.9228], ["Mg", 0.8467, 0.3638, 0.7404], ["Mg", 0.8515, 0.8363, 0.9335], ["O", 0.1395, 0.3271, 0.9633], ["O", 0.0855, 0.011, 0.6987], ["O", 0.5261, 0.8674, 0.9133], ["O", 0.5191, 0.0215, 0.7631], ["O", 0.4775, 0.1904, 0.7153], ["Ti", 0.643, 0.5246, 0.8921], ["O", 0.0667, 0.6375, 0.8446], ["O", 0.1676, 0.1799, 0.9165], ["O", 0.4327, 0.4614, 0.7467], ["Ti", 0.1576, 0.0645, 0.878], ["Ti", 0.0154, 0.8548, 0.6697], ["Ti", 0.18, 0.6913, 0.7601], ["O", 0.1709, 0.9217, 0.8574], ["O", 0.1459, 0.3291, 0.6483], ["O", 0.489, 0.4886, 0.9637], ["O", 0.3423, 0.6881, 0.6476]]}, "structure_after_r2scan": {"lattice_angstrom": [[9.228, 5.328, 0.0], [-9.228, 5.328, 0.0], [0.0, 0.0, 44.812]], "sites_fractional": [["Si", 0.9996, 0.5008, 0.6108], ["Si", 0.1651, 0.834, 0.612], ["Si", 0.9994, 1.0, 0.6102], ["Si", 0.1629, 0.3321, 0.6117], ["Si", 0.3331, 0.6687, 0.6111], ["Si", 0.3319, 0.1675, 0.6106], ["Si", 0.4987, 0.5024, 0.6095], ["Si", 0.6636, 0.8324, 0.6117], ["Si", 0.4994, 0.9958, 0.6132], ["Si", 0.6649, 0.3353, 0.611], ["Si", 0.8347, 0.6685, 0.6107], ["Si", 0.8351, 0.17, 0.6129], ["C", 0.1657, 0.6681, 0.5978], ["C", 0.334, 0.0003, 0.5988], ["C", 0.1658, 0.1673, 0.597], ["C", 0.3305, 0.5, 0.5976], ["C", 0.4997, 0.8333, 0.5966], ["C", 0.4984, 0.334, 0.5966], ["C", 0.6673, 0.6683, 0.5975], ["C", 0.8315, 0.0009, 0.5986], ["C", 0.6655, 0.1664, 0.5992], ["C", 0.8328, 0.5005, 0.5973], ["C", 0.0, 0.8341, 0.5966], ["C", 0.9991, 0.3345, 0.597], ["Si", 0.1665, 0.667, 0.5555], ["Si", 0.3335, 0.9997, 0.5559], ["Si", 0.1665, 0.1668, 0.5552], ["Si", 0.3324, 0.4998, 0.5554], ["Si", 0.5, 0.8335, 0.5552], ["Si", 0.4996, 0.3331, 0.5549], ["Si", 0.6669, 0.6673, 0.5553], ["Si", 0.8325, 0.0002, 0.5558], ["Si", 0.6664, 0.1662, 0.5562], ["Si", 0.8333, 0.4999, 0.5553], ["Si", 0.0002, 0.8334, 0.5551], ["Si", 0.9997, 0.3334, 0.5553], ["C", 0.1667, 0.5, 0.5414], ["C", 0.3333, 0.8333, 0.5414], ["C", 0.1667, 1.0, 0.5414], ["C", 0.3333, 0.3333, 0.5414], ["C", 0.5, 0.6667, 0.5414], ["C", 0.5, 0.1667, 0.5414], ["C", 0.6667, 0.5, 0.5414], ["C", 0.8333, 0.8333, 0.5414], ["C", 0.6667, 1.0, 0.5414], ["C", 0.8333, 0.3333, 0.5414], ["C", 0.0, 0.6667, 0.5414], ["C", 0.0, 0.1667, 0.5414], ["Si", 0.1667, 0.5, 0.4992], ["Si", 0.3333, 0.8333, 0.4992], ["Si", 0.1667, 1.0, 0.4992], ["Si", 0.3333, 0.3333, 0.4992], ["Si", 0.5, 0.6667, 0.4992], ["Si", 0.5, 0.1667, 0.4992], ["Si", 0.6667, 0.5, 0.4992], ["Si", 0.8333, 0.8333, 0.4992], ["Si", 0.6667, 1.0, 0.4992], ["Si", 0.8333, 0.3333, 0.4992], ["Si", 0.0, 0.6667, 0.4992], ["Si", 0.0, 0.1667, 0.4992], ["C", 0.1667, 0.6667, 0.4851], ["C", 0.3333, 0.0, 0.4851], ["C", 0.1667, 0.1667, 0.4851], ["C", 0.3333, 0.5, 0.4851], ["C", 0.5, 0.8333, 0.4851], ["C", 0.5, 0.3333, 0.4851], ["C", 0.6667, 0.6667, 0.4851], ["C", 0.8333, 0.0, 0.4851], ["C", 0.6667, 0.1667, 0.4851], ["C", 0.8333, 0.5, 0.4851], ["C", 0.0, 0.8333, 0.4851], ["C", 0.0, 0.3333, 0.4851], ["Si", 0.1667, 0.6667, 0.443], ["Si", 0.3333, 0.0, 0.443], ["Si", 0.1667, 0.1667, 0.443], ["Si", 0.3333, 0.5, 0.443], ["Si", 0.5, 0.8333, 0.443], ["Si", 0.5, 0.3333, 0.443], ["Si", 0.6667, 0.6667, 0.443], ["Si", 0.8333, 0.0, 0.443], ["Si", 0.6667, 0.1667, 0.443], ["Si", 0.8333, 0.5, 0.443], ["Si", 0.0, 0.8333, 0.443], ["Si", 0.0, 0.3333, 0.443], ["C", 1.0, 0.5, 0.429], ["C", 0.1667, 0.8333, 0.429], ["C", 0.0, 0.0, 0.429], ["C", 0.1667, 0.3333, 0.429], ["C", 0.3333, 0.6667, 0.429], ["C", 0.3333, 0.1667, 0.429], ["C", 0.5, 0.5, 0.429], ["C", 0.6667, 0.8333, 0.429], ["C", 0.5, 1.0, 0.429], ["C", 0.6667, 0.3333, 0.429], ["C", 0.8333, 0.6667, 0.429], ["C", 0.8333, 0.1667, 0.429], ["Si", 1.0, 0.5, 0.3868], ["Si", 0.1667, 0.8333, 0.3868], ["Si", 0.0, 0.0, 0.3868], ["Si", 0.1667, 0.3333, 0.3868], ["Si", 0.3333, 0.6667, 0.3868], ["Si", 0.3333, 0.1667, 0.3868], ["Si", 0.5, 0.5, 0.3868], ["Si", 0.6667, 0.8333, 0.3868], ["Si", 0.5, 1.0, 0.3868], ["Si", 0.6667, 0.3333, 0.3868], ["Si", 0.8333, 0.6667, 0.3868], ["Si", 0.8333, 0.1667, 0.3868], ["C", 0.1667, 0.6667, 0.3727], ["C", 0.3333, 0.0, 0.3727], ["C", 0.1667, 0.1667, 0.3727], ["C", 0.3333, 0.5, 0.3727], ["C", 0.5, 0.8333, 0.3727], ["C", 0.5, 0.3333, 0.3727], ["C", 0.6667, 0.6667, 0.3727], ["C", 0.8333, 0.0, 0.3727], ["C", 0.6667, 0.1667, 0.3727], ["C", 0.8333, 0.5, 0.3727], ["C", 0.0, 0.8333, 0.3727], ["C", 0.0, 0.3333, 0.3727], ["H", 0.1667, 0.6667, 0.3488], ["H", 0.3333, 0.0, 0.3488], ["H", 0.1667, 0.1667, 0.3488], ["H", 0.3333, 0.5, 0.3488], ["H", 0.5, 0.8333, 0.3488], ["H", 0.5, 0.3333, 0.3488], ["H", 0.6667, 0.6667, 0.3488], ["H", 0.8333, 0.0, 0.3488], ["H", 0.6667, 0.1667, 0.3488], ["H", 0.8333, 0.5, 0.3488], ["H", 0.0, 0.8333, 0.3488], ["H", 0.0, 0.3333, 0.3488], ["Si", 0.0032, 0.5002, 0.0005], ["Si", 0.168, 0.8333, 0.9994], ["Si", 1.0, 0.0005, 0.0002], ["Si", 0.1667, 0.3324, 0.0007], ["Si", 0.3342, 0.6625, 0.9987], ["Si", 0.3338, 0.1662, 0.0012], ["Si", 0.4978, 0.4963, 0.9992], ["Si", 0.6665, 0.8314, 0.0011], ["Si", 0.5045, 0.9998, 0.9999], ["Si", 0.6644, 0.3303, 0.0014], ["Si", 0.834, 0.669, 0.0009], ["Si", 0.8332, 0.1658, 0.0012], ["C", 0.1687, 0.667, 0.0133], ["C", 0.3356, 0.9989, 0.0132], ["C", 0.1664, 0.1656, 0.0143], ["C", 0.3327, 0.4977, 0.0143], ["C", 0.4996, 0.831, 0.0137], ["C", 0.4999, 0.332, 0.0145], ["C", 0.6664, 0.6654, 0.0139], ["C", 0.8327, 0.9987, 0.0145], ["C", 0.6677, 0.1663, 0.0147], ["C", 0.8346, 0.5006, 0.0137], ["C", 0.0017, 0.8344, 0.0136], ["C", 0.9996, 0.333, 0.0143], ["Si", 0.1673, 0.6667, 0.0558], ["Si", 0.3339, 0.9994, 0.0559], ["Si", 0.1666, 0.1666, 0.0563], ["Si", 0.3331, 0.4995, 0.056], ["Si", 0.4995, 0.8325, 0.0559], ["Si", 0.4997, 0.3332, 0.0563], ["Si", 0.6663, 0.6664, 0.0562], ["Si", 0.833, 0.9995, 0.0564], ["Si", 0.6666, 0.1664, 0.0565], ["Si", 0.8337, 0.5002, 0.0562], ["Si", 0.0003, 0.8337, 0.0561], ["Si", 1.0, 0.3335, 0.0564], ["C", 0.1667, 0.5, 0.0701], ["C", 0.3333, 0.8333, 0.0701], ["C", 0.1667, 1.0, 0.0701], ["C", 0.3333, 0.3333, 0.0701], ["C", 0.5, 0.6667, 0.0701], ["C", 0.5, 0.1667, 0.0701], ["C", 0.6667, 0.5, 0.0701], ["C", 0.8333, 0.8333, 0.0701], ["C", 0.6667, 1.0, 0.0701], ["C", 0.8333, 0.3333, 0.0701], ["C", 0.0, 0.6667, 0.0701], ["C", 0.0, 0.1667, 0.0701], ["Si", 0.1667, 0.5, 0.1124], ["Si", 0.3333, 0.8333, 0.1124], ["Si", 0.1667, 1.0, 0.1124], ["Si", 0.3333, 0.3333, 0.1124], ["Si", 0.5, 0.6667, 0.1124], ["Si", 0.5, 0.1667, 0.1124], ["Si", 0.6667, 0.5, 0.1124], ["Si", 0.8333, 0.8333, 0.1124], ["Si", 0.6667, 1.0, 0.1124], ["Si", 0.8333, 0.3333, 0.1124], ["Si", 0.0, 0.6667, 0.1124], ["Si", 0.0, 0.1667, 0.1124], ["C", 0.1667, 0.6667, 0.1264], ["C", 0.3333, 0.0, 0.1264], ["C", 0.1667, 0.1667, 0.1264], ["C", 0.3333, 0.5, 0.1264], ["C", 0.5, 0.8333, 0.1264], ["C", 0.5, 0.3333, 0.1264], ["C", 0.6667, 0.6667, 0.1264], ["C", 0.8333, 0.0, 0.1264], ["C", 0.6667, 0.1667, 0.1264], ["C", 0.8333, 0.5, 0.1264], ["C", 0.0, 0.8333, 0.1264], ["C", 0.0, 0.3333, 0.1264], ["Si", 0.1667, 0.6667, 0.1686], ["Si", 0.3333, 0.0, 0.1686], ["Si", 0.1667, 0.1667, 0.1686], ["Si", 0.3333, 0.5, 0.1686], ["Si", 0.5, 0.8333, 0.1686], ["Si", 0.5, 0.3333, 0.1686], ["Si", 0.6667, 0.6667, 0.1686], ["Si", 0.8333, 0.0, 0.1686], ["Si", 0.6667, 0.1667, 0.1686], ["Si", 0.8333, 0.5, 0.1686], ["Si", 0.0, 0.8333, 0.1686], ["Si", 0.0, 0.3333, 0.1686], ["C", 1.0, 0.5, 0.1825], ["C", 0.1667, 0.8333, 0.1825], ["C", 0.0, 0.0, 0.1825], ["C", 0.1667, 0.3333, 0.1825], ["C", 0.3333, 0.6667, 0.1825], ["C", 0.3333, 0.1667, 0.1825], ["C", 0.5, 0.5, 0.1825], ["C", 0.6667, 0.8333, 0.1825], ["C", 0.5, 1.0, 0.1825], ["C", 0.6667, 0.3333, 0.1825], ["C", 0.8333, 0.6667, 0.1825], ["C", 0.8333, 0.1667, 0.1825], ["Si", 1.0, 0.5, 0.2247], ["Si", 0.1667, 0.8333, 0.2247], ["Si", 0.0, 0.0, 0.2247], ["Si", 0.1667, 0.3333, 0.2247], ["Si", 0.3333, 0.6667, 0.2247], ["Si", 0.3333, 0.1667, 0.2247], ["Si", 0.5, 0.5, 0.2247], ["Si", 0.6667, 0.8333, 0.2247], ["Si", 0.5, 1.0, 0.2247], ["Si", 0.6667, 0.3333, 0.2247], ["Si", 0.8333, 0.6667, 0.2247], ["Si", 0.8333, 0.1667, 0.2247], ["C", 0.1667, 0.6667, 0.2388], ["C", 0.3333, 0.0, 0.2388], ["C", 0.1667, 0.1667, 0.2388], ["C", 0.3333, 0.5, 0.2388], ["C", 0.5, 0.8333, 0.2388], ["C", 0.5, 0.3333, 0.2388], ["C", 0.6667, 0.6667, 0.2388], ["C", 0.8333, 0.0, 0.2388], ["C", 0.6667, 0.1667, 0.2388], ["C", 0.8333, 0.5, 0.2388], ["C", 0.0, 0.8333, 0.2388], ["C", 0.0, 0.3333, 0.2388], ["H", 0.1667, 0.6667, 0.2627], ["H", 0.3333, 0.0, 0.2627], ["H", 0.1667, 0.1667, 0.2627], ["H", 0.3333, 0.5, 0.2627], ["H", 0.5, 0.8333, 0.2627], ["H", 0.5, 0.3333, 0.2627], ["H", 0.6667, 0.6667, 0.2627], ["H", 0.8333, 0.0, 0.2627], ["H", 0.6667, 0.1667, 0.2627], ["H", 0.8333, 0.5, 0.2627], ["H", 0.0, 0.8333, 0.2627], ["H", 0.0, 0.3333, 0.2627], ["O", 0.412, 0.5742, 0.8173], ["O", 0.9772, 0.133, 0.802], ["Ti", 0.3731, 0.7287, 0.8905], ["Ti", 0.3465, 0.989, 0.7586], ["O", 0.2742, 0.2961, 0.802], ["Ti", 0.08, 0.7604, 0.8272], ["O", 0.3345, 0.6499, 0.9627], ["Ti", 0.5163, 0.3384, 0.7306], ["O", 0.7803, 0.1374, 0.7566], ["O", 0.4082, 0.6306, 0.6985], ["O", 0.9854, 0.0558, 0.8653], ["Ti", 0.4967, 0.8147, 0.6698], ["O", 0.8784, 0.2766, 0.8614], ["O", 0.8521, 0.1884, 0.6494], ["O", 0.6843, 0.3809, 0.7519], ["O", 0.9996, 0.5013, 0.9628], ["O", 0.0077, 0.9977, 0.6466], ["O", 0.3357, 0.1834, 0.6476], ["O", 0.5335, 0.0049, 0.9637], ["Ti", 0.6368, 0.9327, 0.7438], ["O", 0.7901, 0.9001, 0.7333], ["O", 0.7359, 0.4697, 0.8575], ["O", 0.4921, 0.343, 0.9107], ["O", 0.9945, 0.4963, 0.6478], ["O", 0.2989, 0.0347, 0.9081], ["Mg", 0.8225, 0.5132, 0.676], ["O", 0.2802, 0.1837, 0.856], ["Ti", 0.5545, 0.7923, 0.8209], ["Ti", 0.0158, 0.2441, 0.8766], ["Ti", 0.3282, 0.203, 0.9266], ["O", 0.6975, 0.9887, 0.8163], ["O", 0.1749, 0.3723, 0.857], ["O", 0.8487, 0.677, 0.6472], ["Mg", 0.1641, 0.1724, 0.6733], ["O", 0.1156, 0.361, 0.7032], ["O", 0.8741, 0.6171, 0.8145], ["O", 0.8029, 0.4902, 0.9113], ["Ti", 0.985, 0.3464, 0.6714], ["Ti", 0.1472, 0.0856, 0.7925], ["O", 0.9911, 0.0047, 0.9635], ["O", 0.3516, 0.3217, 0.6968], ["O", 0.1661, 0.8358, 0.9628], ["Ti", 0.3237, 0.3623, 0.8391], ["O", 0.3505, 0.5683, 0.9054], ["Ti", 0.4912, 0.3531, 0.6657], ["Mg", 0.8781, 0.9542, 0.8287], ["O", 0.083, 0.0184, 0.7567], ["O", 0.4994, 0.5014, 0.6464], ["Ti", 0.662, 0.9793, 0.9402], ["O", 0.0238, 0.3193, 0.9143], ["Ti", 0.8132, 0.5499, 0.7737], ["Ti", 0.4329, 0.5606, 0.7776], ["Ti", 0.6756, 0.572, 0.8295], ["O", 0.273, 0.5555, 0.7567], ["Ti", 0.8254, 0.1594, 0.7963], ["Ti", 0.9453, 0.8763, 0.7299], ["Ti", 0.8786, 0.4327, 0.8426], ["O", 0.8338, 0.1548, 0.9642], ["Ti", 0.306, 0.4642, 0.7145], ["O", 0.5551, 0.7559, 0.776], ["Mg", 0.5011, 0.6407, 0.9385], ["O", 0.8658, 0.7124, 0.758], ["O", 0.4983, 0.9702, 0.6494], ["O", 0.9264, 0.7239, 0.7015], ["O", 0.1535, 0.8345, 0.6487], ["O", 0.9715, 0.5204, 0.7592], ["O", 0.8373, 0.6671, 0.9636], ["O", 0.668, 0.8316, 0.9629], ["O", 0.0337, 0.9166, 0.8162], ["O", 0.33, 0.1648, 0.9649], ["O", 0.0155, 0.8562, 0.9096], ["Mg", 0.1718, 0.5118, 0.9359], ["O", 0.8708, 0.3738, 0.6971], ["O", 0.6562, 0.3507, 0.6473], ["O", 0.7045, 0.7594, 0.8341], ["O", 0.8378, 0.3358, 0.8061], ["O", 0.6459, 0.8227, 0.6486], ["O", 0.6249, 0.424, 0.6977], ["O", 0.445, 0.7876, 0.8518], ["O", 0.562, 0.9152, 0.7089], ["O", 0.5169, 0.4772, 0.8565], ["O", 0.6742, 0.3356, 0.9647], ["O", 0.6177, 0.518, 0.7928], ["O", 0.2091, 0.8096, 0.7411], ["Ti", 0.8271, 0.4949, 0.9493], ["Ti", 0.9984, 0.166, 0.94], ["O", 0.1913, 0.7406, 0.7988], ["O", 0.6701, 0.6586, 0.9107], ["O", 0.8355, 0.021, 0.9191], ["O", 0.3023, 0.0537, 0.7923], ["O", 0.2042, 0.7076, 0.9083], ["Ti", 0.169, 0.8491, 0.9225], ["Mg", 0.8324, 0.3289, 0.7381], ["Mg", 0.845, 0.8272, 0.9332], ["O", 0.1464, 0.3226, 0.9641], ["O", 0.0633, 0.9921, 0.6985], ["O", 0.5296, 0.8573, 0.9134], ["O", 0.4935, 0.9597, 0.7663], ["O", 0.4161, 0.1436, 0.7328], ["Ti", 0.6397, 0.496, 0.8933], ["O", 0.0484, 0.5915, 0.8482], ["O", 0.1526, 0.1705, 0.9119], ["O", 0.4388, 0.4492, 0.7459], ["Ti", 0.1435, 0.0266, 0.8752], ["Ti", 0.0082, 0.8418, 0.669], ["Ti", 0.1644, 0.6513, 0.7624], ["O", 0.1627, 0.8763, 0.8601], ["O", 0.1461, 0.3206, 0.6479], ["O", 0.4964, 0.4945, 0.9638], ["O", 0.3411, 0.6805, 0.6473]]}, "definitions": "The barrier for holes is the channel's valence edge less the insulator's, and that for electrons is the insulator's conduction edge less the channel's. By our own rule, the glass's valence edge passes over one filled level for every 20 anions, which in oxides usually puts it 0.2 to 0.7 eV under the highest, and with nitrogen can put it further. Its conduction edge passes over up to as many empty levels that are spread over fewer than ten atoms.", "run_times": ["r²SCAN and HSE06 on the channel's crystal (8 atoms): 8 s on 16 vCPUs (Intel Xeon).", "melt, quench and vibrations of the glass with PET-MAD, 6 runs (112 atoms): 972 to 2,424 s each on 4 vCPUs (AMD EPYC, Intel Xeon).", "r²SCAN relaxation of the glass in the DFT code, 6 runs (112 atoms): 148 to 806 s each on 16 vCPUs (AMD EPYC).", "levels of the glass in the DFT code, once with HSE06 and twice with dielectric-dependent PBE0, 6 runs (112 atoms): 353 to 775 s each on 16 vCPUs (AMD EPYC, Intel Xeon).", "melt and quench of the insulator on the channel with PET-MAD, 10 runs (278 atoms): 1,102 to 1,633 s each on 16 vCPUs (AMD EPYC).", "r²SCAN relaxation of the stack in the DFT code, 10 runs (374 atoms): 204 to 408 s each on 16 vCPUs (AMD EPYC, Intel Xeon)."]}